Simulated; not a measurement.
{"material": "amorphous B₂Ca₂O₅ on GaN", "family": "amorphous insulators on GaN and silicon carbide", "design": {"channel": "GaN", "host": "Ca", "guest": "B", "share": 0.5, "nitrogen": 0}, "what": "one cell of amorphous B₂Ca₂O₅", "formula": "Ca28B28O70", "method": "Quenched from the melt with the learned potential PET-MAD, which also gave the vibrations, and relaxed with its cell in r²SCAN (our DFT code). The gap with vibrations is from one snapshot, so its difference from the gap at rest is noisy. A gap is at Γ. It passes over one filled level for every 20 anions, and up to as many empty ones that are spread over fewer than ten atoms. The optical permittivity is from r²SCAN in VASP.", "check_against_measurements": {"summary": "Barriers for holes were compared with 18 photoemission values from three groups, mostly of simple oxides on GaN. A change of insulator within one group's values was 0.63 eV off, against 1.03 eV for predicting no change, but among the metal oxides alone it was hardly better than predicting no change. Barriers for electrons failed the same check (1.6 eV off, no better than no change), and oxynitrides, the interface's own dipole and the other properties are unchecked.", "properties": {"barrier for holes": {"bar": "missed, with an error in a change of 0.63 eV, where 0.5 was allowed and predicting no change gives 1.03", "least_change_taken_as_resolved": "0.65 eV"}}, "failed": {"barrier for electrons": "an error in a change of 1.63 eV, against a bar of 0.50 and 1.60 for predicting no change"}}, "known_limit": "Against 12 measured cases on GaN and SiC, ten of this method's conduction edges were within about 0.8 eV, as often high as low. MgO's was about 3 eV too low, and that of an oxide of Al and Ti 1.5 eV too high. So a change in the barrier for electrons between insulators was no better than predicting none.", "caveats": ["By our own rule, a cell is partly crystallised if its cations' strongest Bragg peak is over half a perfect crystal's. Glassy ones have 0.15 to 0.4 of it, and some lie between.", "The hybrid's gaps of these glasses can miss those of real films by about 2 eV either way. Silica's is 9.9 eV against a measured 8.9 (Afanas'ev and Stesmans, 2000), and MgO's barriers on GaN are 2.3 eV for holes and 0.1 for electrons, against a measured 1.2 and 2.8 (Supardan and colleagues, 2019)."], "quench_ps": 14.7, "partly_crystallised": false, "density_g_cm3": 2.537, "optical_permittivity_zz": 2.633, "gap_ev": {"r2scan": 4.441, "hse06": 5.501, "dielectric_dependent_pbe0": 7.485, "dielectric_dependent_pbe0_with_vibrations": 7.19}, "cations": {"B": {"anions_around": 2.893, "median_bond_angstrom": 1.379}, "Ca": {"anions_around": 6.357, "median_bond_angstrom": 2.396}}, "largest_force_left_ev_angstrom": 0.014, "structure_from_learned_potential": {"lattice_angstrom": [[12.063, 0.0, 0.0], [0.0, 12.063, 0.0], [0.0, 0.0, 12.063]], "sites_fractional": [["Ca", 0.6623, 0.9877, 0.5759], ["O", 0.8642, 0.1133, 0.9318], ["O", 0.875, 0.2885, 0.5958], ["O", 0.2459, 0.2911, 0.3941], ["O", 0.9988, 0.8512, 0.1099], ["O", 0.6104, 0.7617, 0.2733], ["O", 0.7646, 0.87, 0.9447], ["Ca", 0.4473, 0.6866, 0.1935], ["O", 0.5267, 0.2183, 0.9541], ["Ca", 0.5784, 0.6672, 0.424], ["O", 0.5642, 0.0202, 0.257], ["O", 0.6635, 0.1374, 0.0662], ["O", 0.3712, 0.9044, 0.6741], ["O", 0.2589, 0.3743, 0.7468], ["B", 0.3549, 0.9845, 0.6093], ["O", 0.2712, 0.6855, 0.3884], ["Ca", 0.1141, 0.9831, 0.4433], ["B", 0.082, 0.9878, 0.7271], ["Ca", 0.308, 0.4987, 0.3899], ["Ca", 0.286, 0.9904, 0.8978], ["O", 0.7677, 0.5351, 0.7993], ["Ca", 0.0771, 0.6915, 0.3591], ["Ca", 0.7257, 0.5037, 0.9915], ["B", 0.7675, 0.7854, 0.6339], ["Ca", 0.15, 0.553, 0.796], ["Ca", 0.5179, 0.4129, 0.2204], ["B", 0.6402, 0.2013, 0.9804], ["Ca", 0.0003, 0.7855, 0.6926], ["O", 0.1528, 0.253, 0.5635], ["B", 0.1686, 0.208, 0.3532], ["B", 0.7617, 0.8015, 0.034], ["B", 0.5356, 0.013, 0.8163], ["Ca", 0.3747, 0.0107, 0.3447], ["O", 0.71, 0.0486, 0.3889], ["Ca", 0.0134, 0.358, 0.4852], ["Ca", 0.1755, 0.4961, 0.1351], ["B", 0.7372, 0.6268, 0.7524], ["O", 0.8235, 0.8779, 0.625], ["O", 0.739, 0.8462, 0.1428], ["O", 0.6176, 0.3043, 0.4599], ["Ca", 0.2778, 0.7429, 0.6022], ["O", 0.5608, 0.4789, 0.9008], ["B", 0.2328, 0.124, 0.0848], ["O", 0.8585, 0.2423, 0.7822], ["Ca", 0.5784, 0.8125, 0.9102], ["O", 0.5098, 0.1215, 0.7816], ["B", 0.3387, 0.2878, 0.1812], ["O", 0.7792, 0.1214, 0.6426], ["O", 0.659, 0.7762, 0.5908], ["O", 0.1735, 0.849, 0.9457], ["Ca", 0.2668, 0.1866, 0.696], ["B", 0.1399, 0.769, 0.8713], ["O", 0.3058, 0.0402, 0.0925], ["B", 0.5051, 0.5394, 0.9747], ["B", 0.6302, 0.8072, 0.1737], ["O", 0.7277, 0.5611, 0.468], ["O", 0.0813, 0.6385, 0.1868], ["O", 0.2693, 0.8726, 0.4478], ["O", 0.0884, 0.9451, 0.6219], ["Ca", 0.0084, 0.9847, 0.9769], ["O", 0.7678, 0.6893, 0.0242], ["O", 0.8096, 0.6958, 0.6931], ["B", 0.7838, 0.4822, 0.4313], ["B", 0.5829, 0.7124, 0.6513], ["O", 0.1906, 0.7502, 0.7703], ["O", 0.2492, 0.235, 0.1237], ["O", 0.6241, 0.6685, 0.7532], ["Ca", 0.4895, 0.0732, 0.0986], ["B", 0.0003, 0.4174, 0.9788], ["B", 0.3191, 0.591, 0.9887], ["Ca", 0.7579, 0.035, 0.1921], ["O", 0.3276, 0.8313, 0.2638], ["O", 0.2517, 0.5061, 0.9557], ["O", 0.2941, 0.5471, 0.6585], ["O", 0.9506, 0.0218, 0.1931], ["Ca", 0.7802, 0.2134, 0.4404], ["O", 0.5516, 0.8137, 0.0919], ["O", 0.1348, 0.1153, 0.0283], ["B", 0.6013, 0.0154, 0.3638], ["O", 0.7049, 0.3839, 0.1567], ["Ca", 0.0173, 0.2012, 0.1635], ["O", 0.2068, 0.1051, 0.3359], ["O", 0.419, 0.6109, 0.9275], ["Ca", 0.2044, 0.3144, 0.9329], ["O", 0.4744, 0.5504, 0.3341], ["O", 0.0442, 0.4081, 0.8719], ["O", 0.3221, 0.3985, 0.2066], ["Ca", 0.4713, 0.5297, 0.7462], ["O", 0.1595, 0.0579, 0.7728], ["B", 0.4592, 0.1808, 0.8691], ["O", 0.4349, 0.2352, 0.1986], ["O", 0.9107, 0.4821, 0.9991], ["B", 0.8167, 0.1993, 0.8831], ["O", 0.7194, 0.2537, 0.9149], ["O", 0.0494, 0.6999, 0.8905], ["B", 0.2322, 0.3037, 0.5061], ["Ca", 0.1854, 0.7955, 0.1312], ["O", 0.0452, 0.8768, 0.3006], ["O", 0.8227, 0.2284, 0.232], ["O", 0.9944, 0.9481, 0.7932], ["O", 0.5277, 0.5447, 0.0839], ["O", 0.4798, 0.9734, 0.9078], ["O", 0.6155, 0.9526, 0.7643], ["O", 0.3369, 0.0738, 0.5569], ["B", 0.5777, 0.3565, 0.5414], ["B", 0.0752, 0.5695, 0.549], ["O", 0.0619, 0.2422, 0.3388], ["B", 0.9953, 0.9163, 0.2046], ["B", 0.836, 0.213, 0.6708], ["O", 0.2975, 0.65, 0.0808], ["B", 0.2911, 0.7956, 0.3654], ["O", 0.0582, 0.3627, 0.0616], ["O", 0.5325, 0.9804, 0.4469], ["O", 0.0808, 0.6834, 0.556], ["Ca", 0.9075, 0.4239, 0.746], ["O", 0.105, 0.5186, 0.4497], ["O", 0.8438, 0.4037, 0.3965], ["Ca", 0.8081, 0.9815, 0.7972], ["O", 0.3481, 0.1903, 0.8736], ["Ca", 0.9558, 0.6678, 0.0516], ["B", 0.282, 0.4348, 0.6561], ["O", 0.4858, 0.6835, 0.6123], ["O", 0.3039, 0.3825, 0.552], ["B", 0.7644, 0.3058, 0.1914], ["O", 0.0342, 0.5054, 0.6348], ["O", 0.5391, 0.4081, 0.6224]]}, "structure_after_r2scan": {"lattice_angstrom": [[12.203, -0.213, 0.555], [-0.213, 11.362, -0.088], [0.555, -0.088, 12.041]], "sites_fractional": [["Ca", 0.6776, 0.986, 0.5931], ["O", 0.8561, 0.1254, 0.9512], ["O", 0.8708, 0.3193, 0.618], ["O", 0.1854, 0.2804, 0.3998], ["O", 0.9786, 0.8279, 0.1179], ["O", 0.5941, 0.7656, 0.2818], ["O", 0.7952, 0.8644, 0.9498], ["Ca", 0.4357, 0.689, 0.1952], ["O", 0.508, 0.2156, 0.9868], ["Ca", 0.573, 0.6479, 0.4264], ["O", 0.5416, 0.0317, 0.3012], ["O", 0.6327, 0.1101, 0.0823], ["O", 0.3955, 0.9764, 0.6629], ["O", 0.331, 0.399, 0.6996], ["B", 0.4322, 0.0273, 0.5648], ["O", 0.2428, 0.7041, 0.3098], ["Ca", 0.0939, 0.9136, 0.4678], ["B", 0.0999, 0.9891, 0.742], ["Ca", 0.282, 0.5209, 0.3794], ["Ca", 0.2978, 0.964, 0.8733], ["O", 0.7666, 0.5381, 0.808], ["Ca", 0.041, 0.6653, 0.3248], ["Ca", 0.7162, 0.4783, 0.9894], ["B", 0.7868, 0.7815, 0.62], ["Ca", 0.1846, 0.5412, 0.7688], ["Ca", 0.4924, 0.3971, 0.2191], ["B", 0.6166, 0.1912, 0.009], ["Ca", 0.0008, 0.7707, 0.704], ["O", 0.1619, 0.2651, 0.5953], ["B", 0.1121, 0.1784, 0.3879], ["B", 0.7722, 0.7915, 0.0387], ["B", 0.5477, 0.0061, 0.8324], ["Ca", 0.3463, 0.0562, 0.3562], ["O", 0.696, 0.0503, 0.4102], ["Ca", 0.0211, 0.3651, 0.5076], ["Ca", 0.1928, 0.4848, 0.0927], ["B", 0.74, 0.6222, 0.7456], ["O", 0.8453, 0.881, 0.6196], ["O", 0.7376, 0.8398, 0.1466], ["O", 0.6503, 0.3142, 0.4598], ["Ca", 0.3147, 0.7956, 0.6143], ["O", 0.5554, 0.4636, 0.8932], ["B", 0.2082, 0.1005, 0.0914], ["O", 0.8375, 0.2548, 0.8016], ["Ca", 0.5923, 0.7975, 0.9185], ["O", 0.534, 0.1241, 0.8098], ["B", 0.3046, 0.2683, 0.1997], ["O", 0.7897, 0.1286, 0.6486], ["O", 0.6805, 0.7752, 0.5818], ["O", 0.1551, 0.8458, 0.9489], ["Ca", 0.3064, 0.1862, 0.6832], ["B", 0.1528, 0.7601, 0.869], ["O", 0.2859, 0.0218, 0.0724], ["B", 0.5116, 0.537, 0.97], ["B", 0.6264, 0.8068, 0.1811], ["O", 0.7514, 0.5846, 0.408], ["O", 0.0761, 0.6106, 0.1542], ["O", 0.2794, 0.8627, 0.44], ["O", 0.133, 0.9234, 0.6492], ["Ca", 0.9798, 0.9657, 0.9883], ["O", 0.7687, 0.6726, 0.0277], ["O", 0.8189, 0.6822, 0.6731], ["B", 0.8116, 0.4979, 0.4022], ["B", 0.5961, 0.7218, 0.6533], ["O", 0.2393, 0.7501, 0.7873], ["O", 0.2143, 0.2086, 0.1535], ["O", 0.6323, 0.6669, 0.7478], ["Ca", 0.4631, 0.0101, 0.1211], ["B", 0.0066, 0.3961, 0.9627], ["B", 0.3425, 0.6183, 0.9679], ["Ca", 0.7373, 0.0339, 0.2091], ["O", 0.3376, 0.8773, 0.2454], ["O", 0.2872, 0.5311, 0.9165], ["O", 0.3014, 0.5653, 0.5892], ["O", 0.9251, 0.009, 0.2022], ["Ca", 0.811, 0.2128, 0.447], ["O", 0.5538, 0.8258, 0.1022], ["O", 0.1098, 0.0937, 0.0437], ["B", 0.5858, 0.0248, 0.3976], ["O", 0.6886, 0.3865, 0.1755], ["Ca", 0.0042, 0.1958, 0.1829], ["O", 0.1581, 0.0748, 0.3776], ["O", 0.4559, 0.6385, 0.9262], ["Ca", 0.1617, 0.2328, 0.9112], ["O", 0.4577, 0.5505, 0.3291], ["O", 0.0692, 0.3931, 0.8586], ["O", 0.3011, 0.3895, 0.2062], ["Ca", 0.4672, 0.527, 0.7508], ["O", 0.1664, 0.0752, 0.7872], ["B", 0.4608, 0.182, 0.8901], ["O", 0.3905, 0.2083, 0.2286], ["O", 0.9085, 0.4513, 0.9704], ["B", 0.8019, 0.2097, 0.9086], ["O", 0.7032, 0.2592, 0.953], ["O", 0.0618, 0.6829, 0.8626], ["B", 0.2237, 0.2989, 0.5039], ["Ca", 0.1817, 0.8037, 0.1318], ["O", 0.0243, 0.8634, 0.301], ["O", 0.8111, 0.2315, 0.2371], ["O", 0.9979, 0.9567, 0.7963], ["O", 0.522, 0.5354, 0.0801], ["O", 0.4782, 0.9515, 0.9133], ["O", 0.6343, 0.946, 0.7807], ["O", 0.3879, 0.1231, 0.5236], ["B", 0.6057, 0.3932, 0.5201], ["B", 0.0655, 0.6018, 0.539], ["O", 0.0039, 0.2041, 0.3841], ["B", 0.9721, 0.9006, 0.2114], ["B", 0.8298, 0.2319, 0.687], ["O", 0.3057, 0.6703, 0.0639], ["B", 0.2877, 0.8144, 0.3342], ["O", 0.0523, 0.3439, 0.0487], ["O", 0.5247, 0.9806, 0.4985], ["O", 0.0489, 0.7187, 0.5232], ["Ca", 0.9212, 0.4449, 0.7672], ["O", 0.0981, 0.5328, 0.4472], ["O", 0.8787, 0.4156, 0.3942], ["Ca", 0.8201, 0.9939, 0.8005], ["O", 0.354, 0.1909, 0.8732], ["Ca", 0.9587, 0.6479, 0.0335], ["B", 0.3188, 0.4492, 0.6004], ["O", 0.4937, 0.7133, 0.6301], ["O", 0.3159, 0.3746, 0.5038], ["B", 0.7503, 0.3098, 0.2054], ["O", 0.0418, 0.5492, 0.6419], ["O", 0.5643, 0.4775, 0.5766]]}, "run_times": ["r²SCAN and HSE06 on the channel's crystal in our DFT code (4 atoms): 11 s on 16 vCPUs (Intel Xeon).", "melt, quench and vibrations of the glass with PET-MAD, 6 runs (126 atoms): 2,785 to 2,914 s each on 4 vCPUs (AMD EPYC).", "r²SCAN relaxation of the glass in our DFT code, 6 runs (126 atoms): 351 to 1,269 s each on 16 vCPUs (AMD EPYC).", "levels of the glass in our DFT code, once with HSE06 and twice with dielectric-dependent PBE0, 6 runs (126 atoms): 346 to 601 s each on 16 vCPUs (AMD EPYC, Intel Xeon).", "melt and quench of the insulator on the channel with PET-MAD, 10 runs (303 atoms): 808 to 1,700 s each on 16 vCPUs (AMD EPYC, Intel Xeon).", "r²SCAN relaxation of the stack in our DFT code, 10 runs (393 atoms): 502 to 1,156 s each on 16 vCPUs (AMD EPYC, Intel Xeon)."]}